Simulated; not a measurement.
{"material": "amorphous Si₅₂Ca₄₈ oxide", "family": "silicate glasses and oxynitrides", "design": {"base": "Si", "second": "Ca", "second_percent": 48, "third": null, "third_percent": 0, "fourth": null, "fourth_percent": 0, "nitrogen": 0}, "nominal_atomic_percent": {"Ca": 19.05, "O": 60.32, "Si": 20.63}, "method": "One cell of this glass, which learned potentials quenched from the melt and DFT then relaxed. One cell's values scatter about the glass's. Springs kept the hot anions from pairing. So fast a quench leaves more disorder than a real glass has, and the composition may really crystallise or unmix. VASP then calculated the cells in r²SCAN+rVV10 at one k-point, without spin. A cell counts as relaxed if no force is over 0.15 eV/Å. A learned potential proposes how the ions follow a strain or a field, and directions in which it slides are pinned. That can leave one cell's modulus a fifth too high. The moduli are Voigt's averages, an upper bound. Neighbours are counted within 1.32 times the cation's usual distance to its three nearest anions, and their means are over the cations. The mean bond length averages each kind of bond's median. The formation energy is from the elements' crystals and molecules, whose runs had their own cutoff and k-meshes, with no correction. The electrons' responses are plain r²SCAN's. The spectrum is of independent electrons on a finer mesh, with the empty bands raised by HSE06's shift. Tauc's line is fitted where α is 30,000 to 200,000 per cm, and no gap is given where it ends well below the cells' lowest transitions. The index is at 633 nm, from ε∞ in a finite field, with that spectrum's dispersion.", "check_against_measurements": {"summary": "Against measurements on dense films and bulk glasses of oxides and oxynitrides, this method's mean error, and its root-mean-square error in a change, were: density 1% low and 5% (45 cases); Young's modulus 18% low and 21% (29 cases); index 1% high and 3% (34 cases); dielectric constant κ 3% low and 37% (76 cases); Tauc gap 13% low and 23% (31 cases, and 1 with no value). Over amorphous materials of all sorts, they were 1% high and 2% for 50 bond lengths, and 1% high and 13% for 53 coordination numbers. No formation energy or thermal conductivity was compared.", "properties": {"density": {"bar": "met", "least_change_taken_as_resolved": "12%"}, "Young's modulus": {"bar": "missed, with an error in a change of 21% (23% among films), against a bar of 11% and 64% for predicting no change", "least_change_taken_as_resolved": "26%"}, "refractive index": {"bar": "missed, with an error in a change of 4.1% among films, against a bar of 3.5% and 19% for predicting no change", "least_change_taken_as_resolved": "7%"}, "dielectric constant κ": {"bar": "missed, with an error in a change of 37% (45% among films), against a bar of 15% and 90% for predicting no change", "least_change_taken_as_resolved": "57%"}, "Tauc gap": {"bar": "missed, with an error in a change of 23%, against a bar of 9% and 39% for predicting no change", "least_change_taken_as_resolved": "26%"}, "mean bond length": {"bar": "missed, with an error in a change of 2.7% among films, against a bar of 2% and 22% for predicting no change", "least_change_taken_as_resolved": "4%"}, "mean coordination number": {"bar": "missed, with an error in a change of 13% (15% among films), against a bar of 10% and 69% for predicting no change", "least_change_taken_as_resolved": "17%"}}}, "atoms_in_the_cell": {"Ca": 19, "O": 61, "Si": 21}, "density_g_per_cm3": 2.742, "youngs_modulus_gpa": 65.258, "mean_coordination": 5.0, "mean_bond_length_angstrom": 2.054, "formation_energy_ev_per_atom": -3.191, "static_dielectric_constant": 7.703, "refractive_index": 1.621, "tauc_gap_ev": 6.486, "bulk_modulus_gpa": 54.094, "shear_modulus_gpa": 25.12, "electronic_dielectric_constant": 2.586, "hse06_gap_between_levels_at_gamma_ev": 5.722, "failures": [], "structure_from_the_learned_potential": {"cubic_cell_side_angstrom": 11.236, "positions_angstrom": {"Ca": [[3.1, 4.486, 8.162], [8.767, 11.172, 6.825], [5.821, 2.0, 7.949], [8.021, 10.087, 1.03], [10.378, 6.277, 8.241], [5.872, 5.974, 8.79], [5.035, 3.287, 3.063], [5.377, 5.669, 5.479], [2.96, 8.048, 10.597], [8.024, 2.609, 10.793], [4.839, 11.163, 0.704], [2.25, 9.31, 2.48], [8.293, 7.376, 10.582], [10.739, 7.041, 2.373], [0.341, 0.605, 4.96], [7.702, 7.588, 3.896], [3.485, 0.877, 4.634], [1.029, 9.916, 7.993], [10.421, 2.629, 8.21]], "O": [[5.231, 7.804, 3.708], [4.534, 8.758, 6.118], [6.588, 8.695, 8.229], [8.806, 8.829, 6.58], [3.178, 8.846, 8.491], [1.034, 4.209, 3.519], [3.632, 4.378, 4.488], [11.054, 10.32, 10.599], [10.138, 3.182, 10.405], [8.821, 3.175, 3.663], [5.277, 3.805, 0.638], [5.309, 1.617, 10.441], [9.955, 1.788, 5.795], [3.777, 2.369, 7.044], [9.832, 5.822, 10.47], [9.697, 8.599, 4.016], [0.195, 8.092, 9.464], [2.299, 4.73, 1.336], [2.564, 11.142, 0.852], [10.211, 0.363, 8.523], [1.134, 8.289, 0.733], [1.853, 0.512, 6.709], [10.937, 9.984, 6.016], [5.381, 6.073, 1.824], [1.377, 2.982, 7.94], [2.076, 7.93, 6.388], [10.967, 4.578, 1.315], [6.629, 0.099, 2.255], [10.903, 7.284, 6.021], [1.555, 0.249, 3.211], [8.98, 5.868, 3.16], [6.93, 8.182, 1.742], [8.625, 9.723, 9.526], [4.216, 8.503, 1.281], [9.424, 4.467, 7.199], [1.551, 5.417, 5.754], [3.347, 5.875, 10.272], [0.983, 4.829, 10.249], [5.608, 1.413, 4.355], [5.084, 3.885, 9.177], [6.929, 0.036, 8.164], [4.082, 6.484, 7.377], [8.123, 0.695, 4.449], [6.685, 4.743, 3.949], [1.804, 2.672, 5.371], [6.74, 5.821, 10.797], [3.051, 3.258, 10.566], [1.269, 7.426, 3.855], [7.604, 2.728, 6.058], [6.594, 4.734, 7.137], [8.246, 6.866, 8.324], [7.89, 2.884, 8.585], [7.537, 4.286, 1.573], [3.827, 10.039, 3.936], [1.133, 2.293, 1.581], [6.899, 7.249, 5.966], [3.567, 1.746, 2.443], [6.276, 9.958, 10.587], [9.808, 8.408, 0.62], [8.877, 0.58, 10.994], [6.377, 10.027, 4.599]], "Si": [[7.622, 7.861, 7.233], [1.053, 3.857, 1.956], [6.262, 5.1, 0.869], [10.703, 4.574, 10.902], [2.457, 4.744, 10.958], [3.532, 8.004, 7.173], [4.68, 3.077, 10.501], [11.158, 8.698, 10.958], [2.193, 1.046, 1.926], [1.191, 7.0, 5.384], [10.122, 8.684, 5.55], [2.204, 2.071, 6.93], [5.407, 7.718, 2.013], [8.069, 4.562, 3.16], [9.71, 10.974, 9.92], [6.981, 10.02, 9.157], [7.935, 3.871, 7.276], [6.617, 0.283, 3.85], [2.075, 4.189, 4.764], [4.958, 9.173, 4.621], [8.652, 2.197, 4.949]]}}, "structure_relaxed_by_dft": {"cubic_cell_side_angstrom": 11.212, "positions_angstrom": {"Ca": [[3.092, 4.487, 8.141], [8.745, 11.153, 6.808], [5.807, 1.992, 7.904], [8.018, 10.054, 1.059], [10.363, 6.254, 8.222], [5.859, 5.95, 8.765], [5.029, 3.283, 3.061], [5.35, 5.654, 5.46], [2.966, 8.033, 10.579], [7.985, 2.564, 10.76], [4.841, 11.13, 0.717], [2.251, 9.284, 2.483], [8.267, 7.368, 10.551], [10.719, 7.035, 2.354], [0.339, 0.604, 4.952], [7.688, 7.561, 3.898], [3.486, 0.883, 4.629], [1.015, 9.907, 7.981], [10.393, 2.628, 8.18]], "O": [[5.218, 7.778, 3.712], [4.53, 8.77, 6.123], [6.564, 8.671, 8.225], [8.768, 8.814, 6.555], [3.163, 8.845, 8.483], [1.014, 4.206, 3.516], [3.616, 4.368, 4.47], [11.062, 10.29, 10.542], [10.091, 3.173, 10.375], [8.814, 3.174, 3.652], [5.266, 3.786, 0.635], [5.309, 1.598, 10.424], [9.947, 1.797, 5.803], [3.769, 2.372, 7.02], [9.804, 5.822, 10.45], [9.672, 8.588, 3.997], [0.194, 8.051, 9.431], [2.294, 4.719, 1.336], [2.572, 11.109, 0.853], [10.188, 0.374, 8.494], [1.135, 8.254, 0.73], [1.845, 0.508, 6.704], [10.898, 9.977, 6.011], [5.348, 6.049, 1.823], [1.371, 2.99, 7.929], [2.072, 7.934, 6.369], [10.929, 4.565, 1.314], [6.623, 0.105, 2.255], [10.872, 7.278, 6.01], [1.56, 0.244, 3.212], [8.976, 5.865, 3.152], [6.923, 8.144, 1.749], [8.624, 9.695, 9.476], [4.212, 8.489, 1.283], [9.399, 4.468, 7.163], [1.545, 5.412, 5.756], [3.341, 5.856, 10.241], [0.97, 4.814, 10.228], [5.608, 1.408, 4.373], [5.071, 3.864, 9.15], [6.918, 0.041, 8.152], [4.07, 6.482, 7.363], [8.129, 0.692, 4.439], [6.68, 4.747, 3.941], [1.79, 2.663, 5.362], [6.714, 5.822, 10.771], [3.038, 3.237, 10.538], [1.267, 7.415, 3.843], [7.586, 2.712, 6.043], [6.56, 4.719, 7.106], [8.228, 6.839, 8.297], [7.866, 2.888, 8.564], [7.522, 4.279, 1.567], [3.845, 10.031, 3.914], [1.126, 2.284, 1.575], [6.855, 7.238, 5.953], [3.567, 1.746, 2.439], [6.29, 9.932, 10.587], [9.784, 8.407, 0.61], [8.864, 0.554, 10.98], [6.391, 9.996, 4.596]], "Si": [[7.594, 7.842, 7.216], [1.042, 3.848, 1.954], [6.242, 5.088, 0.865], [10.661, 4.562, 10.88], [2.447, 4.726, 10.931], [3.524, 8.004, 7.164], [4.669, 3.055, 10.475], [11.14, 8.67, 10.924], [2.19, 1.042, 1.922], [1.188, 6.994, 5.376], [10.09, 8.675, 5.536], [2.194, 2.07, 6.921], [5.393, 7.692, 2.02], [8.063, 4.559, 3.149], [9.703, 10.944, 9.892], [6.973, 9.997, 9.143], [7.91, 3.87, 7.251], [6.618, 0.28, 3.853], [2.058, 4.182, 4.757], [4.962, 9.156, 4.621], [8.649, 2.199, 4.94]]}}, "run_times": ["melt and quench on the learned potential PET-MAD-S 1.6 (with VASP's single points, to correct its pressure), 4 runs (101 atoms): 5,262 to 8,154 s each on 4 vCPUs (AMD EPYC).", "r²SCAN+rVV10 relaxation in VASP, 6 runs (98 to 101 atoms): 262 to 722 s each on 16 vCPUs (AMD EPYC, Intel Xeon).", "r²SCAN response to a field in VASP, 4 runs (98 to 101 atoms): 833 to 2,798 s each on 16 vCPUs (AMD EPYC, Intel Xeon).", "r²SCAN+rVV10 force constants in VASP, 4 runs (98 to 101 atoms): 438 to 782 s each on 16 vCPUs (AMD EPYC, Intel Xeon).", "r²SCAN+rVV10 elastic constants in VASP, 6 runs (98 to 101 atoms): 718 to 1,155 s each on 16 vCPUs (AMD EPYC, Intel Xeon).", "HSE06 levels in VASP, 4 runs (98 to 101 atoms): 130 to 306 s each on 16 vCPUs (AMD EPYC, Intel Xeon).", "r²SCAN optical spectrum in VASP, 4 runs (98 to 101 atoms): 481 to 603 s each on 16 vCPUs (AMD EPYC, Intel Xeon).", "melt and quench on the learned potential PET-MAD-S 1.6, 2 runs (98 atoms): 3,573 to 4,563 s each on 4 vCPUs (AMD EPYC, Intel Xeon)."]}